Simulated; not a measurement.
{"formula": "Pd2AuF6", "space_group": "C2/m", "property": "band gap", "method": {"name": "HSE06, without phonons or spin–orbit coupling, but for the values that name the coupling", "program": "dft", "known_error": "We have no test on such magnets, and in our tests on 44 magnetic insulators of 3d metals HSE06 missed the measured gap by 0.7 eV on average."}, "notes": ["Whether the gap is direct is judged in the zone of the magnetic cell, which is twice as large as the crystal's primitive cell and folds its bands.", "That is with the moments along c, and is only an estimate, since a magnet's band edges may be other states in the two methods.", "The remaining notes are on the crystal's structure and ground state.", "r²SCAN+rVV10 can choose the wrong magnetic order, or give one to a crystal that really has none."], "values": {"band_gap_eV": 2.01, "gap_type": "indirect", "least_direct_gap_eV": 2.08, "band_gap_with_spin_orbit_eV": 1.99, "sizes_of_the_largest_moments_within_atomic_spheres_μB": {"Au": 0.59}}, "structure": {"cell": {"a": 12.371, "b": 6.84, "c": 3.285, "beta": 97.75}, "sites": [["Pd", "4e", 0.25, 0.25, 0], ["Au", "2c", 0, 0, 0.5], ["F", "4i", 0.2397, 0, 0.3027], ["F", "8j", 0.0939, 0.2313, 0.7862]], "relaxed_in": "r²SCAN+rVV10", "starting_structure": "a calculated one from the Alexandria database"}, "ground_state": {"method": "r²SCAN+rVV10", "program": "dft", "energy_above_hull_meV_per_atom": 150, "band_gap_eV": 0.53, "band_gap_with_spin_orbit_eV": 0.52, "magnetic_order": "antiferromagnetic"}, "notes_on_the_results": {"notes": ["The gap with spin–orbit coupling is HSE06's, less the 0.02 eV that the coupling takes from the gap in r²SCAN+rVV10 on this structure."]}, "run_times": {"this_property": ["HSE06 single point with band energies (18 atoms, 30 k-points, bands at 5 k-points, spin-polarised): 51 s on 16 vCPUs (AMD EPYC)."]}}